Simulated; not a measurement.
{"formula": "CrNi5Zn4", "space_group": "P4/mmm", "property": "Bader charges", "method": {"name": "r²SCAN, with Bader's analysis of the density", "program": "our DFT code", "known_error": "In our tests on over 100 crystals, our DFT code's and VASP's mean charges of an element differed by 0.01 e in the median, and by about 0.3 e at most, in perchlorates, where our DFT code's match a calculation with all the electrons."}, "notes": ["Sites are numbered by element in the order of the structure's list, and are given only where an element's atoms differ by 0.05 e or more.", "A Bader charge is not an oxidation state: in a salt it's usually smaller, and in an alloy it also counts how the atoms share the space.", "Our own script averages the atoms' charges, and gives any maximum of the density on a bond between two like atoms of a non-metal or metalloid to those atoms.", "Electrons between the atoms, as in an electride, count as an atom's unless the density has a maximum there.", "The remaining notes are on the crystal's structure and ground state.", "r²SCAN puts the magnetic metals Cr, Fe and Co too low in energy beside many of their compounds, so one that has been made can seem unstable, most of all where that element is among its competing phases.", "r²SCAN can give a metal moments that are too large, or that the real one lacks, and can choose the wrong order."], "values": {"mean_charges_e": {"Cr": 0.68, "Ni": -0.31, "Zn": 0.22}, "charges_of_unlike_sites_e": {"Ni1": -0.23, "Ni2": -0.44, "Ni3": -0.23}, "mean_basin_volumes_Å3": {"Cr": 10.8, "Ni": 12.2, "Zn": 11.1}}, "structure": {"cell": {"a": 2.643, "c": 16.618}, "sites": [["Cr", "1a", 0, 0, 0], ["Ni", "1d", 0.5, 0.5, 0.5], ["Ni", "2h", 0.5, 0.5, 0.1039], ["Ni", "2h", 0.5, 0.5, 0.302], ["Zn", "2g", 0, 0, 0.2034], ["Zn", "2g", 0, 0, 0.4011]], "relaxed_in": "r²SCAN", "starting_structure": "a calculated one from the Alexandria database"}, "ground_state": {"method": "r²SCAN", "program": "our DFT code", "energy_above_hull_meV_per_atom": 10, "magnetic_order": "antiferromagnetic"}, "run_times": {"this_property": ["Our DFT code, r²SCAN single point with Bader charges (20 atoms, 576 k-points, spin-polarised): 57 s on 16 vCPUs (AMD EPYC)."]}}